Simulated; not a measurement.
{"material": "CoSi on c-BN(110)", "family": "contacts to nitride semiconductors", "design": {"semiconductor": "c-BN", "face": "(110)", "contact": "CoSi"}, "name": "CoSi on c-BN(110)", "semiconductor": "c-BN", "semiconductor_face": "(110)", "contact": "CoSi", "contact_structure": "FeSi type", "contact_space_group": "P2_13", "spin": "none, so any magnetic order is left out", "terminating_element": null, "segregated_element": null, "method": "Periodic cells of alternating semiconductor and contact, each with two interfaces and its own orientation of the contact, which takes the strain. The learned potential PET-MAD chose each cell's endings and arrangement. Our DFT code then relaxed all but the semiconductor's middle in r²SCAN (PAW, 480 eV). A barrier joins r²SCAN's Fermi level to the bulk's HSE06 band edges through the electrostatic potential in that middle, with spin–orbit coupling in the valence edge. It and the interface energy are means of the cell's two interfaces. The interface energy is against the bulk semiconductor and the strained contact, whose strain energy is the learned potential's, at the chemical potentials given, which are in the middle of any range that is left free, and against the pure element for any added atoms. That with no reservoir has each cell at the potentials that favour it least, of those that the two crystals allow. A relaxation has settled once its forces are under 0.12 eV/Å and the next step promises under 0.03 eV, or once they are under 0.35 eV/Å and two steps have gained under 0.03 eV.", "check_against_measurements": {"summary": "This method failed its comparison with measurements on such contacts. Against published electron barriers of 13 contacts on GaN and AlN, it was 1.16 eV off (root mean square), though studies of n-type and p-type layers differ by more than that among themselves. Within one study, the difference between two contacts was 1.00 eV off, which is worse than the 0.42 eV of predicting none. AlGaN₂, BN, most compounds and interface energies are unchecked. That comparison came before the search was made to favour stoichiometric faces, and a rerun of most of its cases was still worse than predicting none. The calculated gaps of GaN and AlN are 3.15 and 5.61 eV, against a measured 3.43 (Liu et al., MRS Proceedings) and 6.02 (Physical Review B 82, 075208, 2010). So these values are this method's, and aren't known to be a real contact's.", "properties": {}}, "notes": ["every interface is clean and at 0 K; the search lets the outer 3 to 4 Å of each crystal mix, which for a reactive metal can take up most or all of the contact, as that may be only 11 Å thick", "the search is short and can miss the lowest arrangement, and the barriers have no image lowering or band bending", "the k-mesh is shifted to leave out the zone's centre, so states at a band's very edge aren't sampled; a negative barrier means that the Fermi level lies in the band, and its size is rough", "VASP supplied the band edges' small steps from the k-mesh to the true extrema, and the spin–orbit shift", "in choosing the cells, any more or less N than a stoichiometric face has was priced at whichever end of the semiconductor's range of chemical potentials favours it least"], "electron_barrier_eV": 2.76, "hole_barrier_eV": 3.02, "hse06_band_gap_eV": 5.78, "interface_energy_J_per_m2": 4.31, "interface_energy_with_no_reservoir_J_per_m2": 4.46, "values_are": "means over the cells", "cells_without_a_result": 0, "barrier_standard_error_eV": 0.19, "barrier_standard_error_is": "from the 0.27 eV by which such a contact's cells usually scatter", "chemical_potentials_against_the_elements_eV": {"B": -1.32, "N": -1.32, "Co": -0.49, "Si": -0.49}, "cells": [{"contact_face": "(110)", "contact_strains_percent": [1.0, 1.0], "area_angstrom2": 27.7, "formula": "B48Co18N48Si17", "electron_barrier_eV": 2.65, "hole_barrier_eV": 3.13, "interface_energy_J_per_m2": 4.31, "k_mesh": [6, 4, 1], "largest_force_eV_per_angstrom": 0.329, "relaxation_settled": true, "thickest_mixed_layer_angstrom": 0.0, "contact_atoms": 35, "contact_atoms_over_3.6_angstrom_from_the_semiconductors": 23, "structure_from_the_learned_potential": {"lattice_angstrom": [[2.555, 3.613, 0.0], [-5.11, 3.613, 0.0], [0.982, -1.433, 34.89]], "species": ["Si", "Co", "Si", "Si", "Co", "Si", "Co", "Co", "Si", "N", "N", "B", "B", "N", "B", "B", "N", "N", "B", "N", "B", "N", "N", "B", "N", "B", "B", "B", "N", "N", "B", "B", "N", "B", "N", "B", "B", "N", "N", "N", "N", "N", "B", "B", "B", "N", "N", "N", "B", "B", "B", "N", "N", "N", "B", "B", "B", "N", "N", "N", "B", "B", "B", "N", "N", "N", "B", "B", "B", "N", "N", "N", "B", "B", "B", "N", "N", "N", "B", "B", "B", "B", "N", "B", "N", "N", "B", "B", "B", "B", "N", "N", "N", "B", "N", "B", "N", "N", "B", "B", "N", "B", "B", "N", "N", "Co", "Co", "Co", "Si", "Si", "Si", "Si", "Co", "Co", "Co", "Si", "Co", "Si", "Si", "Co", "Si", "Co", "Co", "Si", "Co", "Si", "Si", "Co", "Si", "Co", "Co"], "cartesian_positions_angstrom": [[-3.116, 2.301, -13.76], [0.193, 3.781, -13.726], [-0.566, 1.543, -13.245], [-3.078, 5.97, -12.855], [-3.798, 3.883, -12.376], [-1.515, 3.908, -12.061], [-2.32, 1.723, -11.392], [0.225, 2.498, -11.385], [2.114, 3.816, -11.009], [-2.552, 2.619, -9.57], [-2.574, 6.299, -9.561], [-1.254, 5.517, -9.485], [-1.281, 1.858, -9.467], [-0.007, 2.654, -9.451], [1.244, 1.907, -9.423], [-2.55, 3.606, -8.336], [-1.292, 4.497, -8.343], [-3.836, 4.468, -8.34], [-0.007, 3.62, -8.282], [1.274, 4.478, -8.281], [-0.011, -0.013, -8.262], [-2.555, 2.701, -7.041], [-2.562, 6.315, -7.015], [-1.283, 5.422, -7.011], [-0.01, 2.705, -7.006], [1.271, 1.803, -6.998], [-1.28, 1.801, -6.997], [-2.559, 3.608, -5.753], [-1.286, 4.51, -5.756], [-3.84, 4.505, -5.748], [-0.008, 3.612, -5.734], [-0.011, -0.003, -5.732], [-1.288, 0.9, -5.736], [-1.276, 5.417, -4.471], [-2.562, 2.709, -4.481], [1.275, 1.806, -4.467], [-1.284, 1.811, -4.463], [-2.556, 6.314, -4.472], [-0.004, 2.705, -4.472], [-1.278, 4.517, -3.194], [-3.832, 4.517, -3.194], [-1.278, 0.903, -3.194], [-2.555, 3.613, -3.194], [-5.11, 3.613, -3.194], [0.0, 3.613, -3.194], [-2.555, 2.71, -1.916], [-2.555, 6.323, -1.916], [0.0, 2.71, -1.916], [-1.278, 5.42, -1.916], [1.278, 1.807, -1.916], [-1.278, 1.807, -1.916], [-1.278, 4.517, -0.639], [-3.832, 4.517, -0.639], [-1.278, 0.903, -0.639], [-2.555, 3.613, -0.639], [0.0, 0.0, -0.639], [0.0, 3.613, -0.639], [-2.555, 2.71, 0.639], [-2.555, 6.323, 0.639], [0.0, 2.71, 0.639], [-1.278, 5.42, 0.639], [-3.832, 5.42, 0.639], [-1.278, 1.807, 0.639], [-1.278, 4.517, 1.916], [-3.832, 4.517, 1.916], [-1.278, 0.903, 1.916], [-2.555, 3.613, 1.916], [-5.11, 3.613, 1.916], [0.0, 3.613, 1.916], [-2.555, 2.71, 3.194], [-2.555, 6.323, 3.194], [0.0, 2.71, 3.194], [-1.278, 5.42, 3.194], [1.278, 1.807, 3.194], [-1.278, 1.807, 3.194], [-3.834, 4.508, 4.474], [-1.277, 0.895, 4.467], [-1.278, 4.51, 4.48], [0.002, 3.609, 4.468], [-2.554, 3.607, 4.471], [-0.0, -0.008, 4.47], [1.274, 1.804, 5.744], [-0.005, 2.707, 5.747], [-1.279, 1.799, 5.736], [-2.557, 2.703, 5.751], [-2.557, 6.316, 5.752], [-1.28, 5.417, 5.754], [0.002, 3.614, 7.003], [-0.003, -0.001, 7.008], [-2.563, 3.617, 7.0], [-3.837, 4.512, 7.019], [-1.283, 0.902, 7.008], [-1.279, 4.51, 7.047], [-1.275, 1.82, 8.285], [-0.005, 2.686, 8.3], [1.268, 1.812, 8.297], [-2.559, 6.287, 8.331], [-2.562, 2.684, 8.337], [-1.286, 5.414, 8.347], [-2.555, 3.749, 9.394], [1.267, 4.478, 9.428], [0.014, 3.7, 9.439], [-0.028, 0.097, 9.456], [-3.835, 4.457, 9.509], [-1.28, 4.416, 9.627], [1.25, 3.903, 11.2], [-3.985, 4.704, 11.41], [-1.328, 4.223, 11.695], [-2.24, 6.244, 11.927], [-2.152, 2.062, 12.255], [0.33, 2.738, 12.788], [-3.082, 4.265, 13.406], [-0.271, 0.646, 13.486], [-1.368, 5.678, 14.059], [-1.392, 2.993, 14.25], [0.414, 4.497, 14.904], [1.161, 2.335, 14.979], [-4.697, 3.687, 15.542], [-2.154, 4.606, 15.901], [-2.841, 2.461, 16.474], [-0.55, 2.464, 16.487], [1.176, 3.88, 17.151], [-3.941, 4.789, 17.384], [-2.149, 6.298, 18.014], [-1.382, 4.129, 18.013], [-2.152, 1.889, 18.595], [0.413, 2.798, 19.003], [-0.294, 0.657, 19.572], [-3.1, 4.264, 19.567], [-1.387, 5.688, 20.166], [-1.365, 2.972, 20.421]]}, "structure_relaxed_in_r2scan": {"lattice_angstrom": [[2.555, 3.613, 0.0], [-5.11, 3.613, 0.0], [0.936, -1.436, 34.899]], "species": ["Si", "Co", "Si", "Si", "Co", "Si", "Co", "Co", "Si", "N", "N", "B", "B", "N", "B", "B", "N", "N", "B", "N", "B", "N", "N", "B", "N", "B", "B", "B", "N", "N", "B", "B", "N", "B", "N", "B", "B", "N", "N", "N", "N", "N", "B", "B", "B", "N", "N", "N", "B", "B", "B", "N", "N", "N", "B", "B", "B", "N", "N", "N", "B", "B", "B", "N", "N", "N", "B", "B", "B", "N", "N", "N", "B", "B", "B", "N", "N", "N", "B", "B", "B", "B", "N", "B", "N", "N", "B", "B", "B", "B", "N", "N", "N", "B", "N", "B", "N", "N", "B", "B", "N", "B", "B", "N", "N", "Co", "Co", "Co", "Si", "Si", "Si", "Si", "Co", "Co", "Co", "Si", "Co", "Si", "Si", "Co", "Si", "Co", "Co", "Si", "Co", "Si", "Si", "Co", "Si", "Co", "Co"], "cartesian_positions_angstrom": [[-3.111, 2.335, -13.785], [0.217, 3.81, -13.736], [-0.543, 1.578, -13.256], [-3.071, 6.021, -12.887], [-3.771, 3.919, -12.389], [-1.486, 3.93, -12.072], [-2.291, 1.733, -11.365], [0.278, 2.515, -11.38], [2.153, 3.83, -11.007], [-2.547, 2.617, -9.553], [-2.565, 6.31, -9.55], [-1.249, 5.51, -9.503], [-1.274, 1.854, -9.461], [-0.01, 2.656, -9.443], [1.237, 1.902, -9.46], [-2.546, 3.612, -8.364], [-1.286, 4.5, -8.332], [-3.825, 4.48, -8.322], [0.001, 3.626, -8.303], [1.29, 4.476, -8.269], [0.008, -0.022, -8.271], [-2.549, 2.709, -7.032], [-2.551, 6.304, -7.003], [-1.268, 5.418, -7.028], [-0.003, 2.703, -7.006], [1.275, 1.8, -7.015], [-1.278, 1.802, -7.008], [-2.546, 3.61, -5.758], [-1.268, 4.509, -5.753], [-3.827, 4.507, -5.742], [0.008, 3.606, -5.745], [0.006, -0.009, -5.739], [-1.269, 0.894, -5.734], [-1.273, 5.415, -4.475], [-2.558, 2.713, -4.472], [1.276, 1.809, -4.469], [-1.283, 1.805, -4.469], [-2.55, 6.317, -4.463], [-0.006, 2.708, -4.464], [-1.278, 4.517, -3.194], [-3.832, 4.517, -3.194], [-1.278, 0.903, -3.194], [-2.555, 3.613, -3.194], [-5.11, 3.613, -3.194], [0.0, 3.613, -3.194], [-2.555, 2.71, -1.916], [-2.555, 6.323, -1.916], [0.0, 2.71, -1.916], [-1.278, 5.42, -1.916], [1.278, 1.807, -1.916], [-1.278, 1.807, -1.916], [-1.278, 4.517, -0.639], [-3.832, 4.517, -0.639], [-1.278, 0.903, -0.639], [-2.555, 3.613, -0.639], [0.0, 0.0, -0.639], [0.0, 3.613, -0.639], [-2.555, 2.71, 0.639], [-2.555, 6.323, 0.639], [0.0, 2.71, 0.639], [-1.278, 5.42, 0.639], [-3.832, 5.42, 0.639], [-1.278, 1.807, 0.639], [-1.278, 4.517, 1.916], [-3.832, 4.517, 1.916], [-1.278, 0.903, 1.916], [-2.555, 3.613, 1.916], [-5.11, 3.613, 1.916], [0.0, 3.613, 1.916], [-2.555, 2.71, 3.194], [-2.555, 6.323, 3.194], [0.0, 2.71, 3.194], [-1.278, 5.42, 3.194], [1.278, 1.807, 3.194], [-1.278, 1.807, 3.194], [-3.835, 4.519, 4.467], [-1.282, 0.909, 4.467], [-1.279, 4.52, 4.475], [-0.001, 3.617, 4.466], [-2.557, 3.617, 4.471], [-0.005, 0.005, 4.467], [1.275, 1.811, 5.742], [0.001, 2.718, 5.744], [-1.275, 1.812, 5.74], [-2.553, 2.717, 5.754], [-2.555, 6.326, 5.749], [-1.275, 5.427, 5.753], [0.002, 3.628, 7.018], [-0.001, 0.013, 7.019], [-2.56, 3.632, 7.016], [-3.834, 4.524, 7.01], [-1.279, 0.919, 7.006], [-1.28, 4.526, 7.035], [-1.277, 1.847, 8.302], [0.002, 2.701, 8.303], [1.274, 1.828, 8.304], [-2.556, 6.305, 8.323], [-2.563, 2.705, 8.324], [-1.283, 5.437, 8.352], [-2.551, 3.751, 9.416], [1.268, 4.496, 9.43], [0.016, 3.71, 9.457], [-0.02, 0.121, 9.456], [-3.829, 4.478, 9.496], [-1.278, 4.446, 9.58], [1.223, 3.984, 11.22], [-3.999, 4.738, 11.393], [-1.374, 4.249, 11.629], [-2.267, 6.279, 11.937], [-2.215, 2.117, 12.268], [0.281, 2.784, 12.764], [-3.11, 4.305, 13.418], [-0.29, 0.696, 13.451], [-1.396, 5.718, 14.048], [-1.416, 3.042, 14.25], [0.388, 4.544, 14.908], [1.128, 2.368, 14.944], [-4.735, 3.725, 15.537], [-2.178, 4.649, 15.907], [-2.886, 2.508, 16.467], [-0.58, 2.502, 16.48], [1.149, 3.927, 17.128], [-3.962, 4.837, 17.379], [-2.178, 6.341, 18.012], [-1.399, 4.156, 18.011], [-2.179, 1.93, 18.588], [0.39, 2.838, 19.003], [-0.337, 0.703, 19.569], [-3.126, 4.305, 19.552], [-1.409, 5.745, 20.157], [-1.392, 3.012, 20.437]]}}, {"contact_face": "(110)", "contact_strains_percent": [1.0, 1.0], "area_angstrom2": 27.7, "formula": "B48Co16N48Si15", "electron_barrier_eV": 2.87, "hole_barrier_eV": 2.91, "interface_energy_J_per_m2": 4.32, "rough_electron_barriers_at_the_semiconductors_upper_and_lower_faces_from_the_field_in_its_middle_eV": [2.73, 3.01], "k_mesh": [6, 4, 1], "largest_force_eV_per_angstrom": 0.334, "relaxation_settled": true, "thickest_mixed_layer_angstrom": 0.0, "contact_atoms": 31, "contact_atoms_over_3.6_angstrom_from_the_semiconductors": 19, "structure_from_the_learned_potential": {"lattice_angstrom": [[2.555, 3.613, 0.0], [-5.11, 3.613, 0.0], [0.149, 2.363, 33.215]], "species": ["Co", "Si", "Si", "Si", "Co", "Si", "Co", "Co", "Co", "Si", "N", "B", "N", "N", "B", "B", "B", "N", "N", "B", "N", "B", "N", "B", "N", "N", "B", "B", "B", "N", "B", "B", "N", "N", "N", "B", "B", "B", "N", "N", "N", "N", "N", "B", "B", "B", "N", "N", "N", "B", "B", "B", "N", "N", "N", "B", "B", "B", "N", "N", "N", "B", "B", "B", "N", "N", "N", "B", "B", "B", "N", "N", "N", "B", "B", "B", "N", "N", "B", "B", "N", "B", "N", "B", "B", "N", "N", "B", "B", "N", "B", "N", "B", "N", "B", "B", "N", "B", "N", "N", "B", "N", "B", "N", "N", "B", "Si", "Co", "Si", "Co", "Co", "Si", "Co", "Si", "Si", "Co", "Si", "Co", "Co", "Si", "Co", "Si", "Si", "Co", "Si", "Co", "Co"], "cartesian_positions_angstrom": [[-0.207, 0.232, -14.086], [-2.027, 5.339, -14.026], [0.574, 2.511, -13.503], [-2.018, 1.64, -13.242], [-1.333, 3.767, -12.642], [-3.604, 3.831, -12.326], [-0.309, 1.433, -11.795], [-2.791, 6.036, -11.662], [-2.725, 2.014, -11.197], [0.371, 3.542, -11.128], [-2.562, 6.21, -9.581], [-1.316, 1.884, -9.527], [0.023, 2.678, -9.525], [-2.556, 2.7, -9.454], [-1.25, 5.496, -9.458], [1.298, 1.892, -9.398], [-0.011, -0.004, -8.329], [-1.28, 0.874, -8.325], [-3.845, 4.48, -8.322], [-2.547, 3.625, -8.288], [-1.271, 4.494, -8.293], [-0.005, 3.618, -8.261], [-2.558, 6.307, -7.04], [-1.282, 1.801, -7.011], [-0.005, 2.704, -7.005], [-2.555, 2.71, -7.004], [-1.27, 5.414, -7.0], [1.268, 1.805, -6.998], [-0.0, -0.006, -5.745], [-1.275, 0.897, -5.752], [-2.555, 3.612, -5.728], [-0.003, 3.618, -5.728], [-3.836, 4.514, -5.752], [-1.282, 4.517, -5.739], [-2.556, 6.323, -4.473], [-1.276, 1.806, -4.464], [1.275, 1.81, -4.462], [-1.276, 5.424, -4.46], [-0.003, 2.714, -4.469], [-2.553, 2.711, -4.465], [-1.278, 4.517, -3.194], [-3.832, 4.517, -3.194], [-1.278, 0.903, -3.194], [-2.555, 3.613, -3.194], [-5.11, 3.613, -3.194], [0.0, 3.613, -3.194], [-2.555, 2.71, -1.916], [-2.555, 6.323, -1.916], [0.0, 2.71, -1.916], [-1.278, 5.42, -1.916], [1.278, 1.807, -1.916], [-1.278, 1.807, -1.916], [-1.278, 4.517, -0.639], [-3.832, 4.517, -0.639], [-1.278, 0.903, -0.639], [-2.555, 3.613, -0.639], [0.0, 0.0, -0.639], [0.0, 3.613, -0.639], [-2.555, 2.71, 0.639], [-2.555, 6.323, 0.639], [0.0, 2.71, 0.639], [-1.278, 5.42, 0.639], [-3.832, 5.42, 0.639], [-1.278, 1.807, 0.639], [-1.278, 4.517, 1.916], [-3.832, 4.517, 1.916], [-1.278, 0.903, 1.916], [-2.555, 3.613, 1.916], [-5.11, 3.613, 1.916], [0.0, 3.613, 1.916], [-2.555, 2.71, 3.194], [-2.555, 6.323, 3.194], [0.0, 2.71, 3.194], [-1.278, 5.42, 3.194], [1.278, 1.807, 3.194], [-1.278, 1.807, 3.194], [-1.275, 0.907, 4.464], [-3.834, 4.515, 4.467], [0.005, 3.617, 4.46], [-0.0, 0.0, 4.459], [-1.275, 4.518, 4.471], [-2.552, 3.617, 4.464], [-0.002, 2.71, 5.741], [-1.277, 1.806, 5.728], [1.277, 1.808, 5.724], [-2.552, 6.315, 5.746], [-2.554, 2.709, 5.755], [-1.271, 5.415, 5.741], [0.003, 3.62, 6.992], [-1.275, 0.904, 7.004], [0.0, -0.006, 6.992], [-3.833, 4.505, 7.009], [-2.557, 3.607, 7.023], [-1.28, 4.51, 7.034], [-3.828, 5.409, 8.256], [-1.281, 1.846, 8.273], [0.015, 2.686, 8.279], [-1.268, 5.409, 8.318], [-2.551, 6.282, 8.328], [-2.568, 2.699, 8.345], [-0.042, 0.101, 9.414], [-1.268, 0.886, 9.425], [0.063, 3.673, 9.454], [-3.868, 4.496, 9.55], [-1.26, 4.436, 9.55], [-2.564, 3.621, 9.619], [0.857, 1.904, 11.012], [1.265, 4.079, 11.292], [-1.06, 4.552, 11.359], [-2.617, 2.942, 12.014], [-2.656, 5.62, 12.458], [-4.418, 4.042, 12.939], [-0.098, 2.61, 12.958], [0.661, 4.863, 13.457], [-1.871, 3.958, 13.917], [-1.139, 6.108, 14.515], [1.637, 2.505, 14.54], [-0.092, 1.082, 15.145], [-0.072, 3.786, 15.379], [-1.865, 2.27, 16.02], [-2.633, 4.439, 16.046], [-1.867, 6.695, 16.615], [0.69, 2.159, 17.008], [1.385, 4.309, 17.581], [-0.91, 4.303, 17.572], [-2.64, 2.869, 18.196], [-2.627, 5.616, 18.44]]}, "structure_relaxed_in_r2scan": {"lattice_angstrom": [[2.555, 3.613, 0.0], [-5.11, 3.613, 0.0], [0.228, 2.371, 33.264]], "species": ["Co", "Si", "Si", "Si", "Co", "Si", "Co", "Co", "Co", "Si", "N", "B", "N", "N", "B", "B", "B", "N", "N", "B", "N", "B", "N", "B", "N", "N", "B", "B", "B", "N", "B", "B", "N", "N", "N", "B", "B", "B", "N", "N", "N", "N", "N", "B", "B", "B", "N", "N", "N", "B", "B", "B", "N", "N", "N", "B", "B", "B", "N", "N", "N", "B", "B", "B", "N", "N", "N", "B", "B", "B", "N", "N", "N", "B", "B", "B", "N", "N", "B", "B", "N", "B", "N", "B", "B", "N", "N", "B", "B", "N", "B", "N", "B", "N", "B", "B", "N", "B", "N", "N", "B", "N", "B", "N", "N", "B", "Si", "Co", "Si", "Co", "Co", "Si", "Co", "Si", "Si", "Co", "Si", "Co", "Co", "Si", "Co", "Si", "Si", "Co", "Si", "Co", "Co"], "cartesian_positions_angstrom": [[-0.275, 0.233, -14.116], [-2.059, 5.35, -14.083], [0.496, 2.507, -13.545], [-2.072, 1.639, -13.282], [-1.392, 3.765, -12.672], [-3.672, 3.819, -12.421], [-0.394, 1.413, -11.819], [-2.835, 6.065, -11.675], [-2.768, 2.03, -11.23], [0.287, 3.533, -11.132], [-2.564, 6.211, -9.579], [-1.309, 1.899, -9.552], [0.021, 2.714, -9.496], [-2.553, 2.701, -9.467], [-1.246, 5.492, -9.476], [1.291, 1.906, -9.409], [-0.012, -0.0, -8.354], [-1.267, 0.9, -8.324], [-3.849, 4.495, -8.315], [-2.55, 3.634, -8.318], [-1.269, 4.504, -8.284], [0.005, 3.642, -8.268], [-2.556, 6.318, -7.035], [-1.282, 1.81, -7.021], [-0.004, 2.712, -7.008], [-2.552, 2.719, -7.006], [-1.269, 5.427, -7.015], [1.271, 1.816, -7.009], [-0.004, -0.002, -5.754], [-1.28, 0.898, -5.744], [-2.55, 3.607, -5.738], [-0.001, 3.609, -5.738], [-3.832, 4.508, -5.753], [-1.276, 4.513, -5.741], [-2.558, 6.322, -4.469], [-1.276, 1.807, -4.471], [1.278, 1.802, -4.476], [-1.281, 5.418, -4.473], [0.004, 2.707, -4.46], [-2.557, 2.703, -4.458], [-1.278, 4.517, -3.194], [-3.832, 4.517, -3.194], [-1.278, 0.903, -3.194], [-2.555, 3.613, -3.194], [-5.11, 3.613, -3.194], [0.0, 3.613, -3.194], [-2.555, 2.71, -1.916], [-2.555, 6.323, -1.916], [0.0, 2.71, -1.916], [-1.278, 5.42, -1.916], [1.278, 1.807, -1.916], [-1.278, 1.807, -1.916], [-1.278, 4.517, -0.639], [-3.832, 4.517, -0.639], [-1.278, 0.903, -0.639], [-2.555, 3.613, -0.639], [0.0, 0.0, -0.639], [0.0, 3.613, -0.639], [-2.555, 2.71, 0.639], [-2.555, 6.323, 0.639], [0.0, 2.71, 0.639], [-1.278, 5.42, 0.639], [-3.832, 5.42, 0.639], [-1.278, 1.807, 0.639], [-1.278, 4.517, 1.916], [-3.832, 4.517, 1.916], [-1.278, 0.903, 1.916], [-2.555, 3.613, 1.916], [-5.11, 3.613, 1.916], [0.0, 3.613, 1.916], [-2.555, 2.71, 3.194], [-2.555, 6.323, 3.194], [0.0, 2.71, 3.194], [-1.278, 5.42, 3.194], [1.278, 1.807, 3.194], [-1.278, 1.807, 3.194], [-1.276, 0.907, 4.465], [-3.827, 4.514, 4.468], [0.001, 3.618, 4.464], [0.001, 0.004, 4.466], [-1.278, 4.519, 4.473], [-2.551, 3.61, 4.475], [0.003, 2.716, 5.737], [-1.275, 1.812, 5.74], [1.278, 1.808, 5.738], [-2.553, 6.321, 5.746], [-2.554, 2.711, 5.758], [-1.273, 5.419, 5.755], [0.012, 3.63, 7.002], [-1.273, 0.92, 7.006], [-0.004, 0.003, 7.011], [-3.836, 4.513, 7.013], [-2.561, 3.616, 7.045], [-1.277, 4.512, 7.028], [-3.833, 5.412, 8.277], [-1.286, 1.872, 8.292], [0.017, 2.704, 8.275], [-1.268, 5.411, 8.333], [-2.553, 6.288, 8.32], [-2.577, 2.716, 8.344], [-0.053, 0.098, 9.444], [-1.265, 0.906, 9.412], [0.069, 3.699, 9.44], [-3.865, 4.501, 9.545], [-1.264, 4.439, 9.542], [-2.562, 3.61, 9.679], [0.917, 1.877, 11.033], [1.267, 4.064, 11.247], [-1.035, 4.591, 11.348], [-2.607, 2.978, 11.995], [-2.618, 5.62, 12.486], [-4.393, 4.052, 12.988], [-0.062, 2.622, 12.936], [0.693, 4.883, 13.459], [-1.838, 3.966, 13.924], [-1.098, 6.118, 14.514], [1.659, 2.522, 14.555], [-0.072, 1.094, 15.143], [-0.054, 3.796, 15.388], [-1.836, 2.285, 16.027], [-2.614, 4.466, 16.055], [-1.844, 6.712, 16.62], [0.711, 2.178, 17.019], [1.422, 4.325, 17.593], [-0.884, 4.315, 17.576], [-2.621, 2.875, 18.2], [-2.6, 5.625, 18.461]]}}], "notes_on_the_results": {"notes": ["the search could add or remove atoms at the chemical potentials given, as if from a reservoir, and the interface energy includes what that gained; had the two crystals been their only source, with pure elements left over, the same cells would give 4.46 J/m², or less if those elements reacted in turn"]}, "run_times": ["structure search with the learned potential PET-MAD, 2 runs (127 to 131 atoms): 802 to 897 s each on 16 vCPUs (AMD EPYC).", "r²SCAN relaxation in our DFT code, 2 runs (127 to 131 atoms): 206 to 291 s each on 16 vCPUs (AMD EPYC).", "r²SCAN single point in our DFT code (131 atoms): 468 s on 16 vCPUs (AMD EPYC).", "r²SCAN single point in our DFT code (127 atoms): 82 s on 16 vCPUs (AMD EPYC)."]}